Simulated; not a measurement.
{"material": "amorphous Si₈₁Al₁₉ oxynitride with 50% N", "family": "silicate glasses and oxynitrides", "design": {"base": "Si", "second": "Al", "second_percent": 19, "third": null, "third_percent": 0, "fourth": null, "fourth_percent": 0, "nitrogen": 50}, "nominal_atomic_percent": {"Al": 7.53, "N": 30.19, "O": 30.19, "Si": 32.09}, "method": "One cell of this glass, which learned potentials quenched from the melt and DFT then relaxed. One cell's values scatter about the glass's. Springs kept the hot anions from pairing. So fast a quench leaves more disorder than a real glass has, and the composition may really crystallise or unmix. VASP then calculated the cells in r²SCAN+rVV10 at one k-point, without spin. A cell counts as relaxed if no force is over 0.15 eV/Å. A learned potential proposes how the ions follow a strain or a field, and directions in which it slides are pinned. That can leave one cell's modulus a fifth too high. The moduli are Voigt's averages, an upper bound. Neighbours are counted within 1.32 times the cation's usual distance to its three nearest anions, and their means are over the cations. The mean bond length averages each kind of bond's median. The formation energy is from the elements' crystals and molecules, whose runs had their own cutoff and k-meshes, with no correction. The electrons' responses are plain r²SCAN's. The spectrum is of independent electrons on a finer mesh, with the empty bands raised by HSE06's shift. Tauc's line is fitted where α is 30,000 to 200,000 per cm, and no gap is given where it ends well below the cells' lowest transitions. The index is at 633 nm, from ε∞ in a finite field, with that spectrum's dispersion.", "check_against_measurements": {"summary": "Against measurements on dense films and bulk glasses of oxides and oxynitrides, this method's mean error, and its root-mean-square error in a change, were: density 1% low and 5% (45 cases); Young's modulus 18% low and 21% (29 cases); index 1% high and 3% (34 cases); dielectric constant κ 3% low and 37% (76 cases); Tauc gap 13% low and 23% (31 cases, and 1 with no value). Over amorphous materials of all sorts, they were 1% high and 2% for 50 bond lengths, and 1% high and 13% for 53 coordination numbers. No formation energy or thermal conductivity was compared.", "properties": {"density": {"bar": "met", "least_change_taken_as_resolved": "12%"}, "Young's modulus": {"bar": "missed, with an error in a change of 21% (23% among films), against a bar of 11% and 64% for predicting no change", "least_change_taken_as_resolved": "26%"}, "refractive index": {"bar": "missed, with an error in a change of 4.1% among films, against a bar of 3.5% and 19% for predicting no change", "least_change_taken_as_resolved": "7%"}, "dielectric constant κ": {"bar": "missed, with an error in a change of 37% (45% among films), against a bar of 15% and 90% for predicting no change", "least_change_taken_as_resolved": "45%"}, "Tauc gap": {"bar": "missed, with an error in a change of 23%, against a bar of 9% and 39% for predicting no change", "least_change_taken_as_resolved": "26%"}, "mean bond length": {"bar": "missed, with an error in a change of 2.7% among films, against a bar of 2% and 22% for predicting no change", "least_change_taken_as_resolved": "4%"}, "mean coordination number": {"bar": "missed, with an error in a change of 13% (15% among films), against a bar of 10% and 69% for predicting no change", "least_change_taken_as_resolved": "17%"}}}, "atoms_in_the_cell": {"Al": 7, "N": 29, "O": 29, "Si": 31}, "density_g_per_cm3": 2.865, "youngs_modulus_gpa": 180.64, "mean_coordination": 4.079, "mean_bond_length_angstrom": 1.721, "formation_energy_ev_per_atom": -1.992, "bulk_modulus_gpa": 108.814, "shear_modulus_gpa": 73.832, "failures": [], "structure_from_the_learned_potential": {"cubic_cell_side_angstrom": 10.394, "positions_angstrom": {"Al": [[4.667, 8.097, 4.851], [7.338, 8.614, 0.203], [1.186, 7.241, 8.595], [6.513, 2.519, 0.823], [7.233, 7.829, 5.67], [1.883, 0.217, 8.92], [4.479, 10.051, 10.288]], "N": [[7.505, 5.1, 4.433], [5.489, 0.736, 3.309], [6.325, 4.105, 10.273], [6.351, 8.339, 7.251], [8.244, 3.217, 7.142], [5.92, 4.089, 6.068], [7.081, 3.006, 2.621], [0.79, 4.048, 0.728], [4.575, 3.081, 8.264], [5.572, 6.665, 5.637], [8.436, 4.956, 1.354], [2.005, 1.579, 10.26], [7.983, 0.366, 2.996], [2.098, 6.41, 9.959], [4.924, 1.534, 0.042], [3.499, 4.008, 0.113], [4.447, 4.711, 3.815], [1.013, 8.845, 4.839], [6.39, 8.809, 1.756], [5.454, 6.187, 1.439], [7.473, 6.847, 9.949], [6.38, 0.904, 7.728], [9.602, 5.093, 8.903], [4.219, 7.467, 3.225], [3.812, 8.629, 0.782], [7.626, 6.03, 7.253], [9.135, 9.389, 0.752], [9.834, 7.757, 8.77], [4.878, 5.595, 8.236]], "O": [[5.897, 9.331, 9.622], [1.692, 3.996, 4.307], [0.496, 2.367, 7.416], [2.663, 5.616, 2.016], [0.387, 10.15, 2.644], [8.071, 9.58, 8.93], [1.149, 8.056, 1.38], [9.019, 0.66, 6.731], [7.183, 1.761, 5.207], [9.968, 1.678, 1.407], [8.92, 7.964, 5.546], [1.94, 8.849, 9.382], [0.597, 1.11, 4.978], [3.715, 2.302, 4.72], [1.772, 7.472, 7.013], [1.466, 10.283, 7.061], [6.358, 8.902, 4.494], [2.757, 0.163, 3.629], [0.356, 6.222, 4.53], [9.515, 7.899, 3.043], [3.449, 2.195, 2.149], [0.095, 0.207, 9.117], [7.586, 1.207, 0.428], [9.643, 3.905, 3.712], [10.257, 4.531, 6.353], [9.689, 2.867, 9.616], [3.795, 0.278, 8.633], [3.572, 9.0, 5.837], [3.266, 4.41, 6.237]], "Si": [[8.203, 4.265, 3.019], [0.274, 4.635, 4.767], [8.701, 0.652, 1.438], [5.955, 6.664, 7.391], [4.844, 4.337, 9.489], [4.144, 5.859, 2.62], [0.539, 2.353, 0.281], [10.137, 7.704, 4.555], [9.61, 4.442, 0.116], [3.407, 2.335, 0.526], [1.201, 10.322, 4.009], [5.795, 5.177, 4.76], [8.625, 6.5, 8.668], [10.256, 8.788, 1.943], [6.627, 9.653, 8.194], [4.614, 4.274, 7.098], [9.595, 9.321, 9.383], [3.886, 1.305, 3.448], [9.813, 3.649, 7.772], [7.573, 4.553, 6.281], [4.996, 7.87, 1.766], [2.03, 8.814, 6.202], [7.68, 1.646, 6.739], [4.969, 1.512, 8.593], [6.882, 5.571, 0.585], [6.957, 1.661, 3.617], [0.231, 1.005, 6.566], [2.359, 7.934, 0.31], [6.575, 9.768, 3.096], [3.228, 3.848, 4.713], [2.195, 5.033, 0.555]]}}, "structure_relaxed_by_dft": {"cubic_cell_side_angstrom": 10.38, "positions_angstrom": {"Al": [[4.666, 8.094, 4.856], [7.328, 8.611, 0.191], [1.182, 7.228, 8.574], [6.508, 2.515, 0.818], [7.224, 7.807, 5.67], [1.885, 0.214, 8.903], [4.458, 10.035, 10.276]], "N": [[7.491, 5.084, 4.424], [5.482, 0.731, 3.308], [6.326, 4.099, 10.256], [6.332, 8.335, 7.243], [8.23, 3.209, 7.148], [5.914, 4.095, 6.077], [7.072, 3.002, 2.608], [0.791, 4.037, 0.725], [4.559, 3.078, 8.265], [5.564, 6.661, 5.633], [8.43, 4.946, 1.349], [2.013, 1.572, 10.25], [7.974, 0.369, 2.989], [2.086, 6.393, 9.937], [4.914, 1.532, 0.049], [3.494, 4.005, 0.128], [4.434, 4.697, 3.811], [1.011, 8.832, 4.822], [6.392, 8.789, 1.755], [5.441, 6.168, 1.431], [7.461, 6.841, 9.939], [6.367, 0.909, 7.717], [9.59, 5.089, 8.892], [4.232, 7.453, 3.233], [3.807, 8.607, 0.783], [7.616, 6.03, 7.246], [9.119, 9.376, 0.747], [9.82, 7.758, 8.745], [4.87, 5.591, 8.237]], "O": [[5.881, 9.326, 9.614], [1.687, 3.97, 4.3], [0.512, 2.372, 7.394], [2.652, 5.635, 2.014], [0.38, 10.141, 2.628], [8.054, 9.575, 8.924], [1.139, 8.037, 1.37], [9.011, 0.659, 6.72], [7.179, 1.766, 5.198], [9.95, 1.688, 1.398], [8.911, 7.935, 5.54], [1.936, 8.834, 9.36], [0.602, 1.116, 4.96], [3.714, 2.287, 4.739], [1.774, 7.453, 6.991], [1.461, 10.266, 7.045], [6.356, 8.884, 4.49], [2.754, 0.155, 3.612], [0.367, 6.206, 4.51], [9.492, 7.888, 3.034], [3.445, 2.204, 2.166], [0.099, 0.219, 9.106], [7.582, 1.208, 0.417], [9.625, 3.883, 3.705], [10.217, 4.524, 6.338], [9.697, 2.856, 9.576], [3.782, 0.279, 8.617], [3.573, 9.007, 5.835], [3.257, 4.41, 6.235]], "Si": [[8.189, 4.261, 3.013], [0.27, 4.619, 4.755], [8.693, 0.651, 1.435], [5.943, 6.658, 7.39], [4.836, 4.34, 9.49], [4.134, 5.85, 2.623], [0.545, 2.343, 0.275], [10.127, 7.686, 4.542], [9.601, 4.438, 0.116], [3.407, 2.334, 0.542], [1.197, 10.31, 3.992], [5.783, 5.17, 4.76], [8.613, 6.5, 8.655], [10.236, 8.775, 1.932], [6.611, 9.644, 8.182], [4.603, 4.269, 7.101], [9.584, 9.317, 9.364], [3.885, 1.3, 3.457], [9.799, 3.636, 7.779], [7.573, 4.547, 6.282], [4.995, 7.856, 1.767], [2.028, 8.801, 6.188], [7.668, 1.646, 6.734], [4.957, 1.512, 8.585], [6.877, 5.564, 0.585], [6.95, 1.662, 3.61], [0.236, 1.009, 6.549], [2.354, 7.915, 0.303], [6.575, 9.75, 3.095], [3.222, 3.834, 4.713], [2.188, 5.029, 0.56]]}}, "run_times": ["melt and quench on the learned potential PET-MAD-S 1.6 (with VASP's single points, to correct its pressure), 6 runs (96 to 101 atoms): 2,776 to 7,513 s each on 4 vCPUs (AMD EPYC, Intel Xeon).", "r²SCAN+rVV10 relaxation in VASP, 6 runs (96 to 101 atoms): 193 to 809 s each on 16 vCPUs (AMD EPYC, Intel Xeon).", "r²SCAN response to a field in VASP, 4 runs (96 to 101 atoms): 848 to 1,297 s each on 16 vCPUs (AMD EPYC, Intel Xeon).", "r²SCAN+rVV10 force constants in VASP, 4 runs (96 to 101 atoms): 425 to 759 s each on 16 vCPUs (AMD EPYC, Intel Xeon).", "r²SCAN+rVV10 elastic constants in VASP, 6 runs (96 to 101 atoms): 558 to 808 s each on 16 vCPUs (AMD EPYC, Intel Xeon).", "HSE06 levels in VASP, 4 runs (96 to 101 atoms): 88 to 114 s each on 16 vCPUs (AMD EPYC, Intel Xeon).", "r²SCAN optical spectrum in VASP, 4 runs (96 to 101 atoms): 399 to 580 s each on 16 vCPUs (AMD EPYC)."]}